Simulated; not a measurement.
{"material": "amorphous Bi₆₁Ta₃₉ oxide", "family": "optical oxide films and glasses", "design": {"base": "Bi", "second": "Ta", "second_percent": 39, "third": null, "third_percent": 0, "fourth": null, "fourth_percent": 0}, "nominal_atomic_percent": {"Bi": 21.11, "O": 65.4, "Ta": 13.49}, "method": "One cell of this glass, which learned potentials quenched from the melt and DFT then relaxed. One cell's values scatter about the glass's. Springs kept the hot anions from pairing. So fast a quench leaves more disorder than a real glass has, and the composition may really crystallise or unmix. VASP then calculated the cells in r²SCAN+rVV10 at one k-point, without spin. A learned potential proposes how the ions follow a strain or a field, and directions in which it slides are pinned. That can leave one cell's modulus a fifth too high. The moduli are Voigt's averages, an upper bound. Neighbours are counted within 1.32 times the cation's usual distance to its three nearest anions, and their means are over the cations. The mean bond length averages each kind of bond's median. The formation energy is from the elements' crystals and molecules, with no correction. The electrons' responses are plain r²SCAN's. The spectrum is of independent electrons on a finer mesh, with the empty bands raised by HSE06's shift. Tauc's line is fitted where α is 30,000 to 200,000 per cm, and no gap is given where it ends well below the cells' lowest transitions. The index is at 633 nm, from ε∞ in a finite field, with that spectrum's dispersion.", "check_against_measurements": {"summary": "Against measurements on dense films and bulk glasses of oxides and oxynitrides, this method's mean error, and its root-mean-square error in a change, were: density 1% low and 5% (45 cases); Young's modulus 18% low and 21% (29 cases); index 1% high and 3% (34 cases); dielectric constant κ 3% low and 37% (76 cases); Tauc gap 13% low and 23% (31 cases, and 1 with no value). Over amorphous materials of all sorts, they were 1% high and 2% for 50 bond lengths, and 1% high and 13% for 53 coordination numbers. No formation energy or thermal conductivity was compared.", "properties": {"density": {"bar": "met", "least_change_taken_as_resolved": "12%"}, "Young's modulus": {"bar": "missed, with an error in a change of 21% (23% among films), against a bar of 11% and 64% for predicting no change", "least_change_taken_as_resolved": "26%"}, "refractive index": {"bar": "missed, with an error in a change of 4.1% among films, against a bar of 3.5% and 19% for predicting no change", "least_change_taken_as_resolved": "7%"}, "dielectric constant κ": {"bar": "missed, with an error in a change of 37% (45% among films), against a bar of 15% and 90% for predicting no change", "least_change_taken_as_resolved": "57%"}, "Tauc gap": {"bar": "missed, with an error in a change of 23%, against a bar of 9% and 39% for predicting no change", "least_change_taken_as_resolved": "26%"}, "mean bond length": {"bar": "missed, with an error in a change of 2.7% among films, against a bar of 2% and 22% for predicting no change", "least_change_taken_as_resolved": "4%"}, "mean coordination number": {"bar": "missed, with an error in a change of 13% (15% among films), against a bar of 10% and 69% for predicting no change", "least_change_taken_as_resolved": "17%"}}}, "atoms_in_the_cell": {"Bi": 21, "O": 64, "Ta": 13}, "density_g_per_cm3": 8.581, "youngs_modulus_gpa": 70.266, "mean_coordination": 5.676, "mean_bond_length_angstrom": 2.174, "formation_energy_ev_per_atom": -2.15, "bulk_modulus_gpa": 64.321, "shear_modulus_gpa": 26.658, "hse06_gap_between_levels_at_gamma_ev": 3.894, "failures": ["It gave no response to a field. Its Born charges missed their sum rule by over 0.1 e an atom, as a stalled run's can, and it is left out."], "structure_from_the_learned_potential": {"cubic_cell_side_angstrom": 11.513, "positions_angstrom": {"Bi": [[4.18, 4.009, 0.083], [7.592, 2.368, 8.73], [0.605, 10.226, 2.309], [10.17, 4.677, 6.479], [1.89, 5.912, 8.508], [1.772, 1.261, 11.33], [8.067, 4.101, 0.64], [4.968, 10.013, 4.494], [1.112, 8.903, 10.447], [9.729, 6.345, 3.322], [6.614, 4.204, 4.497], [7.029, 10.522, 7.781], [5.148, 1.704, 6.286], [5.682, 0.778, 0.017], [5.258, 7.467, 10.312], [3.025, 5.326, 3.178], [0.116, 7.828, 5.918], [9.655, 7.237, 9.396], [0.266, 2.434, 3.68], [3.532, 11.147, 8.98], [10.702, 11.411, 8.676]], "O": [[11.0, 8.836, 9.031], [7.603, 7.875, 2.946], [7.376, 5.121, 2.345], [5.382, 7.6, 6.287], [2.042, 8.647, 2.121], [6.684, 0.139, 5.988], [4.82, 9.895, 7.366], [5.642, 3.326, 8.688], [0.275, 6.859, 10.754], [4.005, 10.817, 2.755], [10.558, 6.625, 7.342], [1.491, 2.962, 9.658], [6.15, 3.406, 0.008], [1.743, 5.266, 1.402], [11.149, 9.96, 0.303], [3.065, 4.225, 7.811], [6.59, 6.007, 8.133], [10.947, 4.411, 10.861], [3.965, 6.74, 8.156], [10.079, 8.395, 4.193], [6.382, 6.74, 0.42], [6.139, 0.609, 8.879], [2.757, 3.234, 3.03], [10.417, 4.583, 1.916], [4.498, 5.411, 1.684], [4.79, 10.341, 0.025], [7.235, 10.773, 3.262], [0.477, 4.356, 7.737], [9.442, 10.146, 2.246], [0.086, 1.894, 7.782], [7.926, 1.672, 3.986], [7.873, 11.282, 0.734], [9.506, 3.928, 8.465], [8.829, 0.594, 7.599], [10.419, 1.617, 10.089], [1.644, 2.74, 5.589], [1.983, 6.955, 6.651], [4.542, 5.452, 10.1], [5.273, 4.484, 6.21], [10.3, 2.084, 5.346], [1.374, 11.393, 9.767], [8.668, 8.287, 11.235], [8.084, 2.203, 1.457], [3.132, 8.966, 5.269], [4.893, 8.285, 2.392], [10.934, 7.153, 1.78], [7.56, 8.818, 5.522], [3.723, 1.35, 10.562], [1.712, 0.88, 3.206], [5.032, 2.559, 4.246], [7.571, 2.626, 6.569], [8.076, 5.888, 5.686], [4.427, 1.605, 1.641], [9.252, 10.95, 4.998], [8.187, 8.1, 8.01], [3.0, 1.222, 7.609], [3.998, 0.401, 4.979], [2.478, 9.131, 8.301], [11.383, 6.029, 4.798], [3.566, 8.035, 11.425], [9.127, 10.717, 9.981], [2.157, 10.78, 0.823], [5.465, 5.927, 3.924], [10.398, 1.027, 2.57]], "Ta": [[6.139, 6.775, 2.3], [0.05, 5.659, 0.791], [8.71, 1.156, 5.648], [3.631, 8.346, 6.961], [9.191, 9.968, 0.177], [5.02, 4.922, 7.987], [7.19, 7.226, 6.659], [1.782, 2.665, 7.408], [11.082, 3.216, 9.409], [8.544, 0.652, 2.424], [8.457, 9.437, 3.934], [3.613, 1.462, 3.293], [3.642, 9.409, 1.346]]}}, "structure_relaxed_by_dft": {"cubic_cell_side_angstrom": 11.454, "positions_angstrom": {"Bi": [[4.104, 3.966, 0.128], [7.587, 2.351, 8.697], [0.56, 10.184, 2.316], [10.112, 4.644, 6.411], [1.868, 5.887, 8.506], [1.734, 1.254, 11.27], [8.038, 4.121, 0.618], [4.983, 9.978, 4.479], [1.167, 8.92, 10.372], [9.663, 6.327, 3.299], [6.576, 4.149, 4.479], [7.047, 10.445, 7.748], [5.106, 1.7, 6.292], [5.693, 0.826, 11.445], [5.222, 7.422, 10.254], [3.011, 5.341, 3.23], [0.144, 7.805, 5.889], [9.641, 7.176, 9.358], [0.31, 2.468, 3.644], [3.61, 11.088, 8.978], [10.657, 11.308, 8.634]], "O": [[10.961, 8.812, 8.95], [7.573, 7.812, 2.985], [7.353, 5.104, 2.369], [5.364, 7.524, 6.232], [2.068, 8.617, 2.157], [6.662, 0.156, 5.947], [4.818, 9.829, 7.322], [5.605, 3.262, 8.654], [0.302, 6.82, 10.66], [4.045, 10.823, 2.706], [10.503, 6.594, 7.309], [1.48, 2.943, 9.623], [6.102, 3.371, 0.028], [1.723, 5.22, 1.415], [11.062, 9.976, 0.269], [3.039, 4.187, 7.778], [6.581, 5.932, 8.099], [10.861, 4.407, 10.784], [3.964, 6.699, 8.129], [10.063, 8.371, 4.183], [6.377, 6.675, 0.42], [6.049, 0.56, 8.861], [2.733, 3.227, 3.049], [10.29, 4.585, 1.851], [4.446, 5.448, 1.667], [4.75, 10.296, 11.408], [7.179, 10.716, 3.267], [0.45, 4.311, 7.715], [9.386, 10.093, 2.233], [0.082, 1.846, 7.755], [7.872, 1.707, 3.93], [7.764, 11.179, 0.745], [9.411, 3.878, 8.427], [8.779, 0.617, 7.551], [10.353, 1.577, 10.071], [1.62, 2.718, 5.551], [2.001, 6.888, 6.604], [4.5, 5.392, 10.045], [5.211, 4.418, 6.176], [10.232, 2.148, 5.309], [1.354, 11.306, 9.697], [8.632, 8.21, 11.186], [8.097, 2.171, 1.363], [3.122, 8.91, 5.236], [4.915, 8.29, 2.381], [10.883, 7.166, 1.751], [7.541, 8.806, 5.55], [3.699, 1.376, 10.483], [1.694, 0.864, 3.173], [5.037, 2.517, 4.197], [7.536, 2.656, 6.522], [8.055, 5.866, 5.635], [4.391, 1.664, 1.593], [9.225, 10.935, 4.947], [8.116, 8.058, 8.027], [3.017, 1.214, 7.57], [3.943, 0.396, 4.967], [2.496, 9.026, 8.323], [11.334, 5.976, 4.772], [3.517, 7.982, 11.378], [8.987, 10.644, 9.878], [2.145, 10.714, 0.799], [5.366, 5.87, 3.908], [10.36, 1.017, 2.566]], "Ta": [[6.087, 6.724, 2.29], [0.056, 5.664, 0.775], [8.651, 1.185, 5.608], [3.628, 8.288, 6.924], [9.115, 9.913, 0.154], [4.985, 4.867, 7.966], [7.164, 7.171, 6.646], [1.776, 2.635, 7.378], [11.004, 3.181, 9.363], [8.506, 0.65, 2.406], [8.417, 9.387, 3.933], [3.612, 1.444, 3.267], [3.635, 9.389, 1.33]]}}, "run_times": ["melt and quench on the learned potential PET-MAD-S 1.6, 6 runs (98 to 104 atoms): 3,955 to 10,203 s each on 4 vCPUs (AMD EPYC, Intel Xeon).", "r²SCAN+rVV10 relaxation in VASP, 6 runs (98 to 104 atoms): 456 to 6,449 s each on 16 vCPUs (AMD EPYC, Intel Xeon).", "r²SCAN response to a field in VASP, 3 runs (98 to 99 atoms): 2,312 to 3,804 s each on 16 vCPUs (AMD EPYC, Intel Xeon).", "r²SCAN response to a field in VASP (again, by damped steps, as the Born charges had missed their sum rule), with no result, 2 runs: 3,888 to 4,682 s each on 16 vCPUs (AMD EPYC).", "r²SCAN+rVV10 elastic constants in VASP, 5 runs (98 to 104 atoms): 596 to 2,002 s each on 16 vCPUs (AMD EPYC, Intel Xeon).", "HSE06 levels in VASP, 4 runs (98 to 99 atoms): 241 to 803 s each on 16 vCPUs (AMD EPYC, Intel Xeon).", "r²SCAN optical spectrum in VASP, 4 runs (98 to 99 atoms): 518 to 927 s each on 16 vCPUs (AMD EPYC, Intel Xeon).", "r²SCAN response to a field in VASP (again, by damped steps, as the Born charges had missed their sum rule) (98 atoms): 1,764 s on 16 vCPUs (Intel Xeon).", "r²SCAN+rVV10 elastic constants in VASP, with no result: 1,018 s on 16 vCPUs (Intel Xeon).", "r²SCAN+rVV10 force constants in VASP (99 atoms): 659 s on 16 vCPUs (AMD EPYC).", "r²SCAN response to a field in VASP, with no result: 7,676 s on 16 vCPUs (AMD EPYC)."]}